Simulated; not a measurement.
{"film": "amorphous In–Ga–Zn oxide (In:Ga:Zn = 1:4:1)", "defect": "one H in an oxygen vacancy", "method": "Plane-wave PAW DFT in VASP 6.6.1, with the potentials In_d, Ga_d_GW, Zn, O and H, at 450 eV, in a periodic amorphous cell of about 72 metal atoms, made self-consistent at the one k-point (¼, ¼, ¼). Each run begins with a rough one in PBEsol, which in a charged cell gives a BRMIX warning, as it starts from neutral atoms. Every run is a single point at a structure that r²SCAN relaxed in our DFT code, in a cell that a learned potential had quenched. A defect's structure is a minimum from a search about one site. It needn't be the lowest there, nor its charge the stable one. The cell has one defect for about 100 O, and a uniform background cancels any charge. Its O are matched to the perfect film's by the least movement, which also names any vacant site, and a distance from the defect is from the nearest of that site and its H. r²SCAN and LAK are meta-GGAs, and HSE06 is a screened hybrid. A shift is a core electron's binding energy, as XPS sees it, less its element's mean in the perfect cell. An initial-state shift has no hole, and is that of the depth of r²SCAN's 1s level, for the metals too. A shift with the hole comes from the cost in total energy of taking an electron from one atom's O 1s, In 3d, Ga 2p or Zn 2p shell and out of the cell, while the valence electrons relax, without spin, and the atoms and the other core electrons are held. That cost less the 1s level's depth is set against its mean over eight O, or two atoms of that metal, drawn at random from the perfect cell, and the difference is added to the initial-state shift. A defect's cell is aligned with the perfect one on the levels of the half of the atoms that lie furthest from the defect. The atoms described are any hydroxyl's O, the nearest metal to any H on metal and, where electrons are trapped, the nearby metal or pair of metals whose spheres gain most s electrons in r²SCAN. Beside an H, those must also match the metals that hold the electrons in our DFT code. If that leaves no O or no metal, the most changed one is added, which is that within 4 Å whose 1s level the defect moves most, up or down. In, Ga and Zn count as bonded to O within 2.65, 2.35 and 2.5 Å, and to H within 2.45, 2.2 and 2.25, and H to O within 1.3.", "film's_making": "The film is modelled by 8 cubic, periodic and stoichiometric cells of 174 atoms, with no surface and no hydrogen of their own. A learned potential cooled each from a melt, at 10 K/ps from 1,900 to 700 K, at no pressure. r²SCAN relaxed the cells to zero pressure, though a cube keeps a shear stress of about 1 GPa, and aged them: it put a vacancy (neutral, and +2) or a proton at each O, or a hydride beside each metal atom, relaxed, undid that and relaxed again, and kept any form that was over 0.04 eV lower with no O–O or metal–metal bond. A wider search can still find lower ones. A sputtered or ALD film isn't made so, and its structure may differ.", "known_errors": "An initial-state shift can have the wrong sign beside a defect: in our first 450 or so defects, r²SCAN's hole added 0.4 to 1.0 eV at a hydroxyl, and took 0.3 to 1.0 eV from a metal with trapped electrons, 0.2 ± 0.1 from a hydride's metal and 0.1 ± 0.2 from an O beside a vacancy. Beside a charged defect that was alone, with no free carriers, the shifts would be roughly 0.2 eV higher for each positive charge and lower for each negative one, which can be 100% of them, and that isn't added. The few drawn atoms leave the zero of the shifts with a hole unsure by about 0.04 eV, or 8% of a shift of 0.5 eV. In five defects' cells, a cutoff of 600 eV or four k-points moved r²SCAN's shifts by at most 0.01 eV, or 2% of their mean size. Between gases, such shifts were within about 5% of those of PySCF with all electrons, though each metal had only two or three gases. No larger cell was tried, and no second code has repeated a film.", "lab_check": "Against hydroxyls' measured O 1s shifts in eight crystalline hydroxides and oxyhydroxides, r²SCAN's were 14% (0.16 eV) off on average, mostly too small, which passes our bar of 25%. LAK's and HSE06's were 12% off. In amorphous InGaZnO₄, ZnGa₂O₄ and ZnAl₂O₄, seven separations of O 1s from a metal's line, less the same in that metal's own oxide, were 92% (0.23 eV) off in r²SCAN, which misses that bar, though the sources themselves scatter by 0.1 to 0.3 eV. The shifts of metal–metal bonds in GaSe and InSe had the right sign and were 33% too small, but are too few for a test. No shift at a vacancy or a hydride was checked.", "series": "XPS shifts: single H atoms in oxygen vacancies in amorphous In–Ga–Zn oxide (In:Ga:Zn = 1:4:1)", "cell": {"name": "cell 8, site 91", "atoms_with_no_defect": "In12 Ga48 Zn12 O102", "side_Å": 12.8, "film's_density_g/cm³": 5.53}, "charge": "+1", "hydrogen_is": "H on metal", "metals_about_the_vacant_site_in_the_perfect_film": "InGaZn", "atoms_within_4_Å_of_the_defect_or_described_below,_by_their_numbers_in_this_cell,_xyz_in_Å": "the vacant site: 0.01 -0.43 -0.11; H 173: 0.00 0.00 0.00; Ga 19: -1.14 0.74 -1.09; In 0: 1.53 0.55 1.07; Zn 63: -0.01 -2.03 -1.63; O 87: -0.44 -0.36 -2.54; O 150: -1.49 2.35 -0.19; O 147: 1.52 2.42 0.12; O 74: 1.54 -2.84 -0.58; O 145: 0.57 0.03 2.87; O 101: -2.82 -0.06 -0.98; O 159: 2.16 0.92 -1.96; O 158: -1.66 -2.90 -0.93; O 129: -2.53 0.48 1.89; Ga 57: -1.24 -0.24 3.02; O 140: 3.02 -0.85 1.19; O 157: -0.33 2.25 -2.43; O 134: -1.81 -1.86 2.30; Ga 55: 0.64 0.98 -3.40; Ga 56: -3.21 -1.84 -1.32; Ga 15: 3.30 -2.17 -0.07; Ga 21: -2.84 2.14 1.13; Ga 44: -0.16 3.61 -1.13", "atoms": [{"line": "O 1s of atom 159", "is": "the most changed O within 4 Å", "neighbours_(and_how_many_O_each_metal_has)": "Ga at 1.85 Å (4 O), Ga at 1.92 Å (5 O), Ga at 2.09 Å (5 O)", "from_the_defect_Å": 3.06, "in_the_perfect_film": "Ga at 1.81 Å (4 O), Ga at 1.86 Å (5 O), In at 2.38 Å (6 O)", "moved_from_there_Å": 0.76, "initial-state_shift_in_r²SCAN_eV": 0.34, "of_which_the_change_from_the_perfect_film_eV": 0.5, "shift_with_the_hole_eV": {"r²SCAN": 0.26, "LAK": 0.28, "HSE06": 0.27}}, {"line": "Ga 2p of atom 19", "is": "the nearest metal to an H on metal", "neighbours": "O at 1.86, 1.87, 1.95 and 2.17 Å; H at 1.75 Å; nearest metal Ga at 2.93 Å", "from_the_defect_Å": 1.75, "in_the_perfect_film": "O at 1.82, 1.85, 1.87 and 1.94 Å; nearest metal Zn at 2.77 Å", "moved_from_there_Å": 0.22, "initial-state_shift_in_r²SCAN_eV": 0.65, "of_which_the_change_from_the_perfect_film_eV": 0.59, "shift_with_the_hole_eV": {"r²SCAN": 0.43, "LAK": 0.46, "HSE06": 0.46}}], "other_atoms_within_4_Å": {"columns": "the atom (and its neighbours), its distance from the defect in Å, its initial-state shift in r²SCAN, and the change in that from the perfect film, in eV", "rows": ["In 0 (4 O and 1 H, was 6 O) 1.95 0.74 0.72", "Zn 63 (4 O, was 5 O) 2.21 0.29 0.39", "O 87 (Ga3Zn) 2.48 0.65 0.41", "O 150 (Ga3) 2.79 0.07 -0.24", "O 147 (InGa2, was InGa3) 2.86 0.50 0.31", "O 74 (InGa2Zn) 2.90 0.82 0.25", "O 145 (InGa2) 2.92 0.55 0.36", "O 101 (InGa2) 2.98 -0.06 0.10", "O 158 (Ga2Zn) 3.09 -0.10 0.20", "O 129 (Ga3) 3.19 0.00 0.01", "Ga 57 (4 O) 3.28 -0.20 0.06", "O 140 (InGaZn) 3.31 0.11 0.27", "O 157 (Ga3Zn, was Ga2Zn) 3.33 0.60 0.42", "O 134 (Ga3) 3.34 -0.28 0.02", "Ga 55 (5 O, was 4 O) 3.59 0.54 0.30", "Ga 56 (5 O) 3.72 -0.13 0.12", "Ga 15 (4 O) 3.72 0.14 0.17", "Ga 21 (4 O) 3.74 -0.16 -0.21", "Ga 44 (5 O, was 6 O) 3.79 0.49 0.17"]}, "initial-state_shifts_in_r²SCAN_of_the_cell's_101_O": {"mean_change_from_the_perfect_film_of_the_12_within_4_Å_eV": 0.22, "greatest_eV": {"here": 0.92, "at_the_same_sites_in_the_perfect_film": 0.79}, "number_over_+0.8_eV": {"here": 2, "at_the_same_sites_in_the_perfect_film": 0}}, "rough_addition_to_the_shifts_beside_the_defect_if_it_were_alone,_with_no_background_or_free_carriers,_as_a_point_charge_in_the_film's_calculated_static_permittivity_eV": 0.22, "mean_seconds_for_one_hole_on_16_vCPUs,_with_the_last_two_starting_from_r²SCAN's_orbitals": {"the start in PBEsol": 353, "r²SCAN": 543, "LAK": 506, "HSE06": 3465}, "run_times": ["r²SCAN ground state, with core levels and field gradients, in VASP, 2 runs (174 atoms): 749 to 799 s each on 16 vCPUs (AMD EPYC).", "single points with a core hole in r²SCAN, then LAK, then HSE06, in VASP, 2 runs (174 atoms): 4,621 to 5,115 s each on 16 vCPUs (AMD EPYC).", "LAK ground state, with core levels and field gradients, in VASP (174 atoms): 797 s on 16 vCPUs (AMD EPYC).", "HSE06 ground state, with core levels and field gradients, in VASP (174 atoms): 3,260 s on 16 vCPUs (Intel Xeon)."]}